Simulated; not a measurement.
{"formula": "Nb6FeIr", "space_group": "Pm-3", "property": "Mössbauer parameters", "of": {"nucleus": "193Ir"}, "method": {"name": "r²SCAN", "program": "dft", "known_error": "In our tests its isomer shifts missed 7 measured ones by 0.12 mm/s on average, of a range of 2.5, but none was in an alloy."}, "notes": ["The parameters are for atoms at rest. They are calculated with harder PAW data than usual. Velocities are for the γ ray of 73 keV.", "The hyperfine field rests on the calculated magnetic order, leaves out its orbital and dipolar parts, which can be as large, and isn't given as a value. It has hardly been tested at this nucleus, and may be several times off.", "The isomer shift is against Ir metal, from the density at the nucleus by a straight line that is fitted to the measured shifts of 7 sites. So few sites make the known error itself unsure, and five of them are complex ions, which we calculated in salts of our own choice.", "The values leave out spin–orbit coupling.", "The remaining notes are on the crystal's structure and ground state.", "r²SCAN puts the magnetic metals Cr, Fe and Co too low in energy beside many of their compounds, so one that has been made can seem unstable, most of all where that element is among its competing phases.", "r²SCAN can give a metal moments that are too large, or that the real one lacks, and can choose the wrong order."], "structure": {"cell": {"a": 5.129}, "sites": [["Nb", "6f", 0.2492, 0, 0.5], ["Fe", "1a", 0, 0, 0], ["Ir", "1b", 0.5, 0.5, 0.5]], "relaxed_in": "r²SCAN", "starting_structure": "a calculated one, made by putting other elements into a structure from the Materials Project or the Crystallography Open Database and relaxing it with the learned potential PET-OMat"}, "values": {"sites": {"Ir": {"isomer_shift_mm_per_s": 1.79, "quadrupole_splitting_mm_per_s": 0, "contact_hyperfine_field_T": null}}}, "ground_state": {"method": "r²SCAN", "program": "dft", "energy_above_hull_meV_per_atom": 11, "magnetic_order": "antiferromagnetic"}, "notes_on_the_results": {"notes": ["At Ir the calculation gives a contact hyperfine field of zero.", "By Löwdin's projections, Ir's d orbitals hold 7.80 electrons. These counts move charge from anions to cations, so they compare only between sites with like neighbours, and to about 0.03 electron."]}, "run_times": {"this_property": ["r²SCAN single point with electric field gradients, 2 runs (16 atoms, spin-polarised, 800 eV cutoff): 31 s (7×7×7 k-mesh) and 46 s (9×9×9 k-mesh) on 16 vCPUs (AMD EPYC).", "r²SCAN single point (16 atoms, 7×7×7 k-mesh, spin-polarised): 23 s on 16 vCPUs (AMD EPYC).", "Together these used 27 vCPU-minutes."]}}